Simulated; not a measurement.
{"material": "amorphous C₈₇Si₁₃ at 2.571 g/cm³", "nominal_atomic_percent": {"C": 87.0, "Si": 13.0}, "how_its_cells_were_made": "Learned potentials (NEPs) cooled 6 melts of about 100 atoms (starting temperature 4400 to 5300 K) at 47 to 660 K/ps, at the stated density. Of several coolings of each, the amorphous one of lowest energy was annealed by the learned potential PET-MAD. The amorphous ones were 3 from NEP89. VASP, in r²SCAN+rVV10 without spin, then relaxed each glass's atoms at 0 K. Springs hindered gas molecules from forming while it was hot. The density is an input. So fast a quench leaves far more dangling bonds than a real film has, and the composition may really crystallise or unmix.", "cells": 3, "density": {"method": "It's an input.", "g_per_cm3": 2.57}, "pressure": {"method": "The static pressure at that density, in r²SCAN+rVV10 by our DFT code.", "known_error": "It was within 1.5 GPa of VASP's in 19 films. It depends on the quench, and isn't a prediction of a deposited film's stress.", "gpa": 0.6}, "thermal_conductivity": {"method": "Calculated by the harmonic theory of Allen and Feldman, in r²SCAN+rVV10 without spin, by our plane-wave PAW DFT code. That relaxed each cell's atoms again at its volume, to 0.003 eV/Å, and found its force constants by perturbation theory, at 500 eV and the k-point (¼, ¼, ¼). They were interpolated to 4×4×4 wavevectors, with the long-ranged forces of the Born charges. Those forces are left out in cells 2 and 3, where the filled and empty levels at that k-point, which may be a defect's, lie within 0.5 eV, and the levels there are smeared by 0.05 eV. A mode's diffusivity sums its couplings to the others by the heat flux, and we gave that sum's delta function a Gaussian's standard deviation of 2.4 to 2.5 meV, which is four spacings of the lower half of the modes. The modes have Bose–Einstein statistics, and the structure is frozen at every temperature. Anharmonicity, the long free paths of sound waves, any electrons' heat and a film's interfaces are left out.", "known_error": "It failed its check, and can read far too low. For 17 films of silicon nitride, silicon and carbon at room temperature, it gave a median 0.7 of the measured value, and 0.4 to 1.0 for eight in ten. It told them apart no better than one constant does. Hydrogenated silicon came out at a third of the measured value, and a bulk diamond-like carbon at under a tenth. Three carbon films read 0.8 to 1.5 at room temperature, and 0.4 to 0.9 at 100 K.", "numerical_tests": "In tests on ten networks' cells, more k-points moved the value at 300 K by 1% or less, and the Born charges' forces by up to 3%. Twice the atoms raised silicon's by 11%. VASP's force constants, with our own sum, agreed within about 1% in one cell.", "cautions": ["Some of these results are doubtful; see the notes after them."], "at_300_k_w_per_m_k": 1.52, "its_standard_error_over_the_cells": 0.02, "by_cell_at_300_k_w_per_m_k": {"1": 1.53, "2": 1.54, "3": 1.49}, "thermal_diffusivity_at_300_k_mm2_per_s": 0.798, "by_temperature_w_per_m_k": {"100 K": 0.45, "150 K": 0.783, "200 K": 1.08, "250 K": 1.32, "300 K": 1.52, "400 K": 1.8, "500 K": 1.98, "600 K": 2.1}, "notes_on_the_results": {"cautions": ["In every cell, halving or doubling the Gaussian changes the value at 100 K by 21 to 26%."]}}, "minimum_thermal_conductivity": {"method": "Cahill and Pohl's formula, for comparison, with the speeds of sound from Voigt's averages of VASP's r²SCAN+rVV10 elastic constants. For those a learned potential proposed how the ions follow a strain.", "known_error": "For 17 films, the value at 300 K was a median 0.75 of the measured one, and 0.55 to 1.5 for eight in ten. It told them apart no better than one constant does.", "longitudinal_and_transverse_speeds_km_per_s": [12.1, 7.16], "at_300_k_w_per_m_k": 1.8, "at_high_temperature_w_per_m_k": 3.4}, "thermodynamics": {"method": "Our harmonic sums over the same r²SCAN+rVV10 modes of our DFT code, at constant volume.", "known_error": "They weren't checked against measurements. They leave out anharmonicity, expansion, the glass transition and the configurational entropy.", "heat_capacity_j_per_g_k": {"100 K": 0.131, "150 K": 0.282, "200 K": 0.443, "250 K": 0.599, "300 K": 0.742, "400 K": 0.982, "500 K": 1.16, "600 K": 1.29}, "vibrational_entropy_at_300_k_j_per_k_and_mole_of_atoms": 6.69, "zero_point_energy_mev_per_atom": 148.0}, "vibrations": {"method": "Our sums over the same harmonic r²SCAN+rVV10 modes and Allen–Feldman diffusivities of our DFT code, with the cells pooled. A participation ratio is 1 where all atoms share a mode's energy equally.", "known_error": "They weren't checked against measurements. In four cells of various glasses, VASP's wavenumbers agreed within about 5 cm⁻¹ (root mean square). So small a cell describes the lowest band poorly, and overstates a localised mode's participation ratio.", "columns": ["per cent of the modes", "their mean diffusivity in mm²/s", "per cent of the conductivity at 300 K", "their mean participation ratio at Γ", "per cent of the infrared intensity at Γ, by the Born charges of cell 1"], "by_wavenumber_per_cm": {"0 to 100": [0.3, 5.171, 5.3, null, 0.0], "100 to 200": [3.3, 1.665, 15.6, 0.31, 1.1], "200 to 300": [6.8, 1.04, 18.9, 0.32, 4.0], "300 to 400": [8.8, 0.848, 17.6, 0.37, 5.6], "400 to 500": [9.1, 0.748, 14.0, 0.43, 6.3], "500 to 600": [8.6, 0.686, 10.2, 0.46, 8.9], "600 to 700": [9.2, 0.581, 7.6, 0.47, 11.8], "700 to 800": [9.7, 0.472, 5.2, 0.42, 12.1], "800 to 900": [7.2, 0.437, 2.8, 0.37, 5.4], "900 to 1000": [5.9, 0.361, 1.4, 0.31, 3.6], "1000 to 1100": [5.6, 0.296, 0.8, 0.27, 3.4], "1100 to 1200": [5.8, 0.177, 0.4, 0.24, 6.8], "1200 to 1300": [5.4, 0.109, 0.2, 0.19, 6.1], "1300 to 1400": [4.8, 0.068, 0.1, 0.14, 5.5], "1400 to 1500": [4.6, 0.046, 0.0, 0.12, 12.0], "1500 to 1600": [3.1, 0.032, 0.0, 0.09, 5.9], "1600 to 1700": [1.4, 0.029, 0.0, 0.07, 1.4], "1700 to 1800": [0.2, 0.0, 0.0, 0.02, 0.3], "2100 to 2200": [0.1, 0.0, 0.0, 0.02, 0.0]}}, "notes_on_the_results": {"remarks": ["3 of the 6 melts ended with crystallites or stacked layers, and are left out."]}, "run_times": ["r²SCAN+rVV10 relaxation, perturbation theory with a field and Allen–Feldman sums in our DFT code (100 atoms): 391 s on 16 vCPUs (AMD EPYC).", "r²SCAN+rVV10 relaxation, perturbation theory and Allen–Feldman sums in our DFT code, 2 runs (100 atoms): 298 to 332 s each on 16 vCPUs (AMD EPYC)."]}